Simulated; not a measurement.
{"formula": "Au2SiTe3", "space_group": "Imm2", "property": "plasma frequency and Fermi velocity", "method": {"name": "r²SCAN+rVV10", "program": "The DFT code and BoltzTraP2 26.3.1", "known_error": "In our tests on 28 metals, its plasma frequencies missed the measured ones by 13% in the median and were mostly too high, most of all in the magnets Fe and FeSn, at 1.7 and 2.6 times the measured."}, "notes": ["BoltzTraP2 interpolated the bands from 10774 irreducible k-points. The sums over the Fermi surface are at 300 K, without spin–orbit coupling. The plasma frequency is Drude's, unscreened. All electrons are taken to have one mean free path λ, which isn't calculated. Correlations that make electrons heavier are left out."], "caution": "Some of these results are doubtful; see the notes after them.", "structure": {"cell": {"a": 4.448, "b": 12.874, "c": 6.102}, "sites": [["Au", "4d", 0, 0.3382, 0], ["Si", "2a", 0, 0, 0.0298], ["Te", "2b", 0, 0.5, 0.2896], ["Te", "4d", 0, 0.164, 0.2557]], "relaxed_in": "r²SCAN+rVV10", "starting_structure": "a calculated one from the Open Quantum Materials Database"}, "values": {"plasma_frequency_eV": 1.47, "rms_fermi_velocity_1e5_m_per_s": 3.75, "resistivity_times_mean_free_path_1e-16_ohm_m2": 92.9, "lowest_plasma_frequency_eV": 1.19, "highest_plasma_frequency_eV": 1.89, "resistivity_times_mean_free_path_along_best_axis_1e-16_ohm_m2": 63.2, "resistivity_times_mean_free_path_along_worst_axis_1e-16_ohm_m2": 127}, "ground_state": {"method": "r²SCAN+rVV10", "program": "dft", "energy_above_hull_meV_per_atom": 119, "magnetic_order": "none"}, "notes_on_the_results": {"notes": ["The plasma frequency is 1.89 eV along a, 1.21 along c and 1.19 along b, with a root mean square of 1.47. On their own k-mesh, these sums have 0.17 states per eV and atom at the Fermi level.", "The resistivity times λ is 63.2 × 10⁻¹⁶ Ω m² along a, 116 along c and 127 along b, with a harmonic mean of 92.9.", "In this method it has few carriers, whose number rests on a slight overlap of the bands, so these figures are only rough.", "The remaining notes are on the crystal's structure and ground state.", "Another structure of this formula, one built by analogy with a form of Cu₂SiTe₃, in space group Cc, lies 47 meV per atom below the crystal."]}, "run_times": {"this_property": ["r²SCAN+rVV10 single point with band energies (6 atoms, 243 k-points, bands at 77 k-points): 30 s on 4 vCPUs (AMD EPYC).", "r²SCAN+rVV10 single point with band energies, 17 runs (6 atoms, 243 k-points): from 13 s (bands at 320 k-points) to 59 s (bands at 1,796 k-points) on 16 vCPUs (AMD EPYC), summing to 9.0 min.", "BoltzTraP2, band interpolation and Boltzmann transport, 4 runs (6 atoms, 3 bands): from 3 s (77 irreducible k-points) to 8 s (1,331 irreducible k-points) on 4 vCPUs (Intel Xeon), summing to 17 s.", "BoltzTraP2, band interpolation and Boltzmann transport, 2 runs (6 atoms, 3 bands): 48 s (4,063 irreducible k-points) and 6.2 min (10,774 irreducible k-points) on 32 vCPUs (Intel Xeon).", "Together these used 6.2 vCPU-hours."]}}